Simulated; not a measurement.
{"formula": "Tl2Hg3S4", "space_group": "C2/c", "property": "the band gap in LAK, TASK, mTASK or HLE17, semilocal stand-ins for a hybrid", "method": {"name": "a meta-GGA made for gaps, starting from the crystal as relaxed in r²SCAN+rVV10", "program": "VASP 6.6.1", "settings": {"functional": "mTASK"}, "run_in": "mTASK", "in_general": "Each meta-GGA is self-consistent on the ground state's structure and magnetic order, without spin–orbit coupling. Against measured gaps, our mean signed errors for s–p semiconductors and for insulators over 4.5 eV were: TASK +0.1 and −0.5 eV, mTASK +0.4 and +0.5, LAK −0.2 and −2.4, HLE17 −0.3 and −1.7, and r²SCAN −0.6 and −2.5. All were low for oxides with empty d shells, and TASK averaged −0.7 in oxides and fluorides. VASP gives the levels, and our own scripts find the band edges. Any check in GPAW calls Libxc through a wrapper of our own for LAK and HLE17, and makes some of its PAW files afresh.", "caveats": ["With Tl, Pb or Bi, mTASK's gaps lay 1.0 eV over the measured ones on average in our six tests, partly for want of spin–orbit coupling."]}, "notes": ["With Tl, Pb or Bi, mTASK's gaps lay 1.0 eV over the measured ones on average in our six tests, partly for want of spin–orbit coupling."], "values": {"band_gap_in_mTASK_in_eV": 2.55, "excess_of_the_least_direct_gap_over_the_band_gap_in_mTASK_in_eV": 0.21}, "structure": {"cell": {"a": 11.538, "b": 6.734, "c": 12.999, "beta": 114.91}, "sites": [["Tl", "8f", 0.1744, 0.0786, 0.0499], ["Hg", "4e", 0, 0.125, 0.25], ["Hg", "8f", 0.059, 0.3869, 0.6527], ["S", "8f", 0.0888, 0.3516, 0.4265], ["S", "8f", 0.1804, 0.1117, 0.7556]], "relaxed_in": "r²SCAN+rVV10", "starting_structure": "a measured one from the Crystallography Open Database"}, "notes_on_the_results": {"notes": ["Band gap in mTASK, by VASP, on the structure that r²SCAN+rVV10 gave: 2.55 eV, indirect, from a point near k = (0.72, 0.4, −0.25) to Γ. The least direct gap is 2.76 eV, at Γ. Here k is in the reciprocal axes of the conventional cell.", "Band gap in r²SCAN+rVV10 itself, by our DFT code in the ground state: 1.77 eV, indirect, from a point near k = (0.73, 0.4, −0.24) to Γ."]}, "run_times": {"this_calculation": ["VASP, mTASK ground state and band-edge search (18 atoms, 24 k-points): 17 min on 16 vCPUs (Intel Xeon)."]}}